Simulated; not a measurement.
{"material": "amorphous In₅₀Sn₂₇Ga₁₄Al₉ oxide", "nominal_atomic_percent": {"Al": 3.42, "Ga": 5.31, "In": 18.98, "O": 62.05, "Sn": 10.25}, "how_its_cells_were_made": "The learned potential PET-MAD-S 1.6 cooled 6 melts of about 101 atoms (starting temperature 3600 to 4400 K) at 80 to 250 K/ps, with its pressure corrected to DFT's, to 45% of their starting temperature, and then to 300 K in a few ps. VASP, in r²SCAN+rVV10 without spin, then relaxed each glass's atoms and volume at 0 K. Springs kept the hot anions from pairing. So fast a quench leaves more disorder than a real glass has, and the composition may really crystallise or unmix.", "cell": "Number 5 of 6. One cell's values scatter about the glass's.", "atoms_in_the_cell": {"Al": 3, "Ga": 6, "In": 19, "O": 64, "Sn": 11}, "structure": {"method": "A learned potential's quench, last relaxed in r²SCAN+rVV10 by our DFT code.", "cubic_cell_side_angstrom": 11.008, "positions_angstrom": {"Al": [[10.8, 2.59, 1.71], [8.51, 9.55, 8.8], [0.85, 4.64, 4.62]], "Ga": [[6.79, 2.15, 10.94], [3.81, 6.29, 6.66], [9.03, 5.31, 5.24], [4.26, 4.19, 8.74], [7.33, 0.67, 7.18], [9.77, 5.51, 9.23]], "In": [[7.7, 7.64, 10.79], [9.71, 1.85, 4.91], [0.4, 10.71, 2.21], [0.38, 0.07, 7.16], [2.74, 4.33, 0.98], [9.55, 1.74, 9.76], [0.22, 7.76, 3.5], [10.37, 5.4, 1.69], [3.81, 6.91, 9.94], [0.95, 3.55, 7.61], [1.78, 1.14, 10.45], [5.56, 0.78, 4.45], [2.63, 9.38, 5.1], [7.01, 6.97, 7.45], [2.86, 8.57, 1.35], [8.69, 9.48, 5.28], [0.19, 7.98, 10.19], [2.6, 9.25, 8.28], [4.16, 0.7, 1.38]], "O": [[1.07, 5.25, 6.26], [5.32, 7.28, 6.13], [9.58, 7.11, 2.53], [5.43, 1.01, 10.65], [6.05, 0.26, 2.49], [7.28, 8.24, 4.4], [10.29, 6.22, 10.86], [7.98, 2.35, 6.69], [2.17, 10.8, 1.07], [3.22, 5.7, 8.32], [0.47, 9.11, 7.95], [2.16, 8.39, 10.16], [8.28, 8.69, 7.24], [9.86, 6.93, 5.43], [5.65, 6.99, 10.85], [0.58, 8.75, 5.23], [8.09, 5.2, 6.78], [10.83, 1.3, 0.51], [7.59, 5.89, 1.16], [9.91, 0.02, 5.8], [2.16, 3.58, 4.14], [0.42, 1.27, 8.85], [2.99, 6.46, 0.82], [3.01, 2.31, 0.53], [7.53, 8.82, 1.56], [0.09, 6.56, 8.47], [7.87, 5.2, 3.8], [8.17, 6.41, 9.15], [0.25, 1.76, 3.2], [4.4, 4.55, 10.57], [0.77, 2.01, 6.05], [9.45, 8.97, 10.15], [6.98, 9.29, 9.61], [4.28, 4.58, 2.4], [7.76, 2.95, 9.58], [4.67, 9.91, 4.9], [2.76, 2.89, 8.38], [8.16, 0.97, 0.43], [0.76, 8.64, 1.71], [5.85, 5.28, 8.18], [0.77, 5.78, 3.32], [3.28, 8.11, 3.5], [9.51, 10.14, 3.09], [1.74, 10.78, 3.9], [6.12, 2.93, 4.24], [10.26, 3.77, 8.82], [8.34, 1.59, 3.35], [6.44, 3.41, 1.26], [3.8, 1.72, 3.24], [7.2, 11.0, 5.5], [2.54, 7.71, 6.6], [2.5, 10.79, 6.77], [5.3, 2.79, 8.05], [4.52, 9.67, 0.6], [8.68, 0.25, 8.42], [3.3, 0.13, 9.23], [10.19, 3.92, 4.81], [9.34, 3.58, 1.84], [5.68, 6.82, 2.82], [5.63, 0.17, 7.88], [4.11, 4.83, 5.68], [0.76, 3.92, 1.13], [3.87, 1.82, 5.67], [4.49, 8.56, 8.72]], "Sn": [[4.25, 3.66, 4.16], [5.58, 5.43, 1.07], [7.6, 3.38, 2.89], [5.2, 8.09, 4.28], [7.92, 10.77, 2.03], [2.06, 1.61, 4.44], [5.22, 10.17, 9.76], [7.67, 7.12, 2.77], [3.92, 1.31, 7.62], [0.45, 7.3, 6.69], [7.1, 3.75, 7.8]]}}, "density": {"method": "The volume that VASP's r²SCAN+rVV10 gave after the learned potential's quench.", "known_error": "It was 4% from the measured density (root mean square) in 45 oxide glasses and dense films.", "g_per_cm3": 6.24}, "thermal_conductivity": {"method": "Calculated by the harmonic theory of Allen and Feldman, in r²SCAN+rVV10 without spin, by our plane-wave PAW DFT code. That relaxed the cell's atoms again at its volume, to 0.003 eV/Å, and found its force constants by perturbation theory, at 500 eV and Γ. They were interpolated to 4×4×4 wavevectors, with the long-ranged forces of the Born charges. A mode's diffusivity sums its couplings to the others by the heat flux, and we gave that sum's delta function a Gaussian's standard deviation of 1 meV, which is four spacings of the lower half of the modes. The modes have Bose–Einstein statistics, and the structure is frozen at every temperature. Anharmonicity, the long free paths of sound waves, any electrons' heat and a film's interfaces are left out.", "known_error": "It usually reads low, and it failed its check on films. For about 55 bulk oxide glasses at room temperature, it gave a median 0.8 of the measured value, and 0.65 to 1.1 for eight in ten. About a quarter of those were measured as diffusivities, which we multiplied by our own heat capacities. For 19 oxide and nitride films the median was 0.8 too, but that range was 0.5 to 1.6, and it predicted the changes between one laboratory's films no better than assuming none. In–Zn and In–Ga–Zn oxides read 0.45 to 0.75, and no oxide of Hf or Zr could be checked. Other temperatures are nearly unchecked, and the cold values can be much lower still, as Si₃N₄'s was at 100 K.", "at_300_k_w_per_m_k": 0.745, "along_x_y_and_z_at_300_k_w_per_m_k": [0.756, 0.761, 0.719], "by_temperature_w_per_m_k": {"100 K": 0.427, "150 K": 0.556, "200 K": 0.643, "250 K": 0.703, "300 K": 0.745, "400 K": 0.797, "500 K": 0.826, "600 K": 0.842}}, "dielectric_response": {"method": "Perturbation theory in r²SCAN+rVV10 by our DFT code, on a shifted 2×2×2 mesh, with the ions' part from the harmonic modes at Γ. One soft mode can dominate that part in a cell.", "known_error": "These weren't themselves checked against measurements. In 356 oxide cells both constants were a median 2% above those of a method in VASP, whose static constant erred by about 25% against measured oxides. That one was 1.6 to 1.8 times too high for five of nine films with much La or Zr, and only 0.4 to 0.6 of the four highest measured constants, those of Nb₂O₅, SrTa₂O₆, LaLuO₃ and a bismuth borate.", "electronic_dielectric_constant": 4.17, "static_dielectric_constant": 16.1, "mean_born_charges_e": {"Al": 2.72, "Ga": 2.96, "In": 3.29, "O": -2.07, "Sn": 4.0}}, "notes_on_the_results": {"remarks": ["2 of the 6 melts showed Bragg peaks at first, and ended amorphous only when cooled again, faster."]}, "run_times": ["r²SCAN+rVV10 relaxation, perturbation theory with a field and Allen–Feldman sums in our DFT code (103 atoms): 704 s on 16 vCPUs (AMD EPYC)."]}